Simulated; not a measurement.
{"formula": "Sr2PtHfO6", "space_group": "C2/m", "property": "dielectric response", "method": {"name": "r²SCAN perturbation theory, at 0 K", "program": "dft", "known_error": "In our tests against measurements, in r²SCAN, electronic permittivities over 5, in transition metals' compounds, were typically 16% too high (12 crystals), and static ones under 20 in those compounds were 13% off (10, mostly measured at room temperature)."}, "notes": ["The indices and the reflectance, at normal incidence, hold well below the gap and above the vibrations, and the polarisability is by Clausius and Mossotti's relation. A single permittivity is a mean over directions, and the single index and the reflectance follow from the mean electronic permittivity. The principal indices are listed lowest first, and the birefringence is their spread.", "Tensors have x along a and y in the plane of a and b, and a Born tensor is that of the atom at its site's listed position, with a row for each direction of the field. An element's sites are numbered in the structure's order.", "The listed frequencies are harmonic, at Γ and transverse, with each degenerate set given once. Stability away from Γ wasn't calculated.", "The values leave out spin–orbit coupling.", "The remaining notes are on the crystal's structure and ground state.", "In our tests on compounds of Rh, Ir, Pd, Pt or Au with oxygen or a halogen, the gap in r²SCAN was typically 30 to 50% narrower than HSE06's, which may itself be too wide."], "structure": {"cell": {"a": 9.821, "b": 5.658, "c": 5.724, "beta": 125.46}, "sites": [["Sr", "4i", 0.2515, 0, 0.7564], ["Pt", "2a", 0, 0, 0], ["Hf", "2d", 0, 0.5, 0.5], ["O", "4i", 0.247, 0, 0.3093], ["O", "8j", 0.0334, 0.247, 0.7862]], "relaxed_in": "r²SCAN", "starting_structure": "a calculated one, made by putting other elements into a structure from the Materials Project or the Crystallography Open Database and relaxing it with the learned potential PET-OMat"}, "values": {"static_permittivity": 18.2, "electronic_permittivity": 5.11, "ionic_permittivity": 13.1, "refractive_index": 2.26, "principal_refractive_indices": [2.251, 2.264, 2.267], "birefringence": 0.016, "reflectance_below_the_gap": 0.149, "electronic_polarisability_Å3_per_formula_unit": 17.9, "static_permittivity_tensor": [[17.4, 0, 1.1], [0, 20.0, 0], [1.1, 0, 17.2]], "electronic_permittivity_tensor": [[5.14, 0, -0.01], [0, 5.07, 0], [-0.01, 0, 5.13]], "born_charges_e": [{"site": "Sr", "mean": 2.55, "tensor": [[2.53, 0, -0.04], [0, 2.54, 0], [-0.08, 0, 2.57]]}, {"site": "Pt", "mean": 3.29, "tensor": [[3.35, 0, 0.07], [0, 3.2, 0], [-0.13, 0, 3.31]]}, {"site": "Hf", "mean": 6.62, "tensor": [[6.57, 0, -0.77], [0, 6.54, 0], [0.73, 0, 6.74]]}, {"site": "O1", "mean": -2.51, "tensor": [[-3.53, 0, -1.25], [0, -1.42, 0], [-1.47, 0, -2.57]]}, {"site": "O2", "mean": -2.5, "tensor": [[-1.98, -0.91, 0.82], [-0.84, -2.99, 1.31], [0.63, 1.19, -2.51]]}], "infrared_active_frequencies_cm-1": [118, 127, 147, 210, 212, 213, 271, 281, 319, 331, 339, 358, 596, 599, 613], "permittivity_that_each_adds": [2.52, 1.77, 0.95, 1.11, 0.96, 1.13, 0.01, 0.16, 0.45, 0.48, 0.46, 0.72, 0.8, 0.85, 0.75], "other_optical_frequencies_cm-1": [59, 78, 133, 134, 143, 206, 347, 365, 375, 728, 731, 815], "highest_polar_longitudinal_frequency_cm-1": 764}, "ground_state": {"method": "r²SCAN", "program": "dft", "energy_above_hull_meV_per_atom": 0, "magnetic_order": "none"}, "notes_on_the_results": {"notes": ["Of the 13.1 that the ions add to the mean permittivity, 2.52 comes from the vibration at 118 cm⁻¹ (kinetic energy 71% Sr and 15% Pt), 1.77 from that at 127 cm⁻¹ (72% Sr and 15% Pt) and 1.13 from that at 213 cm⁻¹ (63% Hf and 29% Pt). The polar vibrations' mean frequency, weighted by what each adds and taken over inverse squares, is 174 cm⁻¹.", "The lowest optical vibration's kinetic energy is 99% O, and the highest one's 100% O.", "The structure's symmetry forbids piezoelectricity."]}, "run_times": {"this_property": ["r²SCAN DFPT Γ-point phonons, permittivity and Born charges with their ground state (10 atoms, 5×5×5 k-mesh, further k-points of its own for the field's response): 48 s on 16 vCPUs (AMD EPYC)."]}}